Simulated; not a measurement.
{"formula": "Sc(SO4)Cl", "space_group": "P4/nmm", "property": "Bader charges", "method": {"name": "r²SCAN, with Bader's analysis of the density", "program": "our DFT code", "known_error": "In our tests on over 100 crystals, our DFT code's and VASP's mean charges of an element differed by 0.01 e in the median, and by about 0.3 e at most, in perchlorates, where our DFT code's match a calculation with all the electrons."}, "notes": ["A Bader charge is not an oxidation state: in a salt it's usually smaller, and in an alloy it also counts how the atoms share the space.", "Our own script averages the atoms' charges, and gives any maximum of the density on a bond between two like atoms of a non-metal or metalloid to those atoms.", "The remaining notes are on the crystal's structure and ground state.", "The gap in r²SCAN is typically 20 to 30% too narrow, by our tests."], "values": {"mean_charges_e": {"Sc": 2.18, "S": 4.16, "Cl": -0.69, "O": -1.41}, "mean_basin_volumes_Å3": {"Sc": 8.8, "S": 3.2, "Cl": 30.6, "O": 16.0}}, "structure": {"origin_choice": 2, "cell": {"a": 6.528, "c": 5.018}, "sites": [["Sc", "2c", 0.25, 0.25, 0.1934], ["S", "2a", 0.75, 0.25, 0], ["Cl", "2c", 0.25, 0.25, 0.6827], ["O", "8i", 0.25, 0.5674, 0.1723]], "relaxed_in": "r²SCAN", "starting_structure": "a calculated one, made by putting other elements into a structure from the Materials Project or the Crystallography Open Database and relaxing it with the learned potential PET-OMat"}, "ground_state": {"method": "r²SCAN", "program": "our DFT code", "energy_above_hull_meV_per_atom": 13, "magnetic_order": "none"}, "run_times": {"this_property": ["Our DFT code, r²SCAN single point with Bader charges (14 atoms, 160 k-points): 30 s on 4 vCPUs (Intel Xeon)."]}}